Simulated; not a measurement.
{"formula": "PdCrSnO6", "space_group": "P4_2nm", "property": "infrared spectrum", "method": {"name": "r²SCAN, from the harmonic vibrations at Γ and the Born charges, with those charges from Berry phases, and with the electronic permittivity in PBEsol+U (U = 2.8 eV on Cr)", "program": "dft", "known_error": "In our tests of r²SCAN on 200 measured infrared and Raman lines of 41 crystals, half of the frequencies were within 1.6% and nine in ten within 7%, soft ones worst, but no intensity was compared with a measurement; none of those tests was on a magnet."}, "notes": ["By symmetry, the optical modes are 3B1 + 9B2, seen in Raman spectra alone; 8A1 + 14E, seen in both Raman and infrared spectra; and 3A2, seen in neither.", "Only a few kinds of bond are examined in naming a mode's motion, so it may also stretch others.", "The lines are at their harmonic, transverse frequencies. Stability away from Γ wasn't calculated. Intensities are areas, averaged over directions and for a mole of the formula as it's written. A relative one has the largest as 100, and is null where symmetry forbids the line. Brackets give the direction of the field that is absorbed. Only the main shares of the kinetic energy are given.", "The values leave out spin–orbit coupling.", "The remaining notes are on the crystal's structure and ground state.", "r²SCAN can choose the wrong magnetic order, or give one to a crystal that really has none."], "caution": "Some of these results are doubtful; see the notes after them.", "structure": {"cell": {"a": 4.562, "c": 9.26}, "sites": [["Pd", "2a", 0, 0, 0], ["Cr", "2a", 0, 0, 0.3348], ["Sn", "2a", 0, 0, 0.6662], ["O", "4c", 0.185, 0.185, 0.1728], ["O", "4c", 0.1931, 0.1931, 0.4927], ["O", "4c", 0.2049, 0.2049, 0.8359]], "relaxed_in": "r²SCAN", "starting_structure": "a calculated one from the Alexandria database"}, "values": {"infrared_active_lines": 22, "strongest_line_cm-1": 533, "its_intensity_km_per_mol": 2643, "total_intensity_km_per_mol": 10051, "highest_polar_longitudinal_frequency_cm-1": 746, "lines": [{"frequency_cm-1": 106, "symmetry": "E (⊥ c)", "relative_intensity": 2, "raman_active": true, "kinetic_energy": "Sn 74%"}, {"frequency_cm-1": 113, "symmetry": "B1", "relative_intensity": null, "raman_active": true, "kinetic_energy": "O 100%"}, {"frequency_cm-1": 161, "symmetry": "E (⊥ c)", "relative_intensity": 2, "raman_active": true, "kinetic_energy": "Pd 45%, Cr 31%, O 23%"}, {"frequency_cm-1": 186, "symmetry": "B2", "relative_intensity": null, "raman_active": true, "kinetic_energy": "Sn 63%, Pd 22%"}, {"frequency_cm-1": 195, "symmetry": "E (⊥ c)", "relative_intensity": 17, "raman_active": true, "kinetic_energy": "O 46%, Sn 42%"}, {"frequency_cm-1": 206, "symmetry": "A2", "relative_intensity": null, "raman_active": false, "kinetic_energy": "O 100%"}, {"frequency_cm-1": 254, "symmetry": "B2", "relative_intensity": null, "raman_active": true, "kinetic_energy": "Pd 61%, Sn 23%, O 16%"}, {"frequency_cm-1": 258, "symmetry": "A2", "relative_intensity": null, "raman_active": false, "kinetic_energy": "O 100%"}, {"frequency_cm-1": 258, "symmetry": "E (⊥ c)", "relative_intensity": 12, "raman_active": true, "kinetic_energy": "O 67%, Sn 19%"}, {"frequency_cm-1": 273, "symmetry": "E (⊥ c)", "relative_intensity": 18, "raman_active": true, "kinetic_energy": "Cr 52%, Pd 22%, O 21%"}, {"frequency_cm-1": 281, "symmetry": "A1 (∥ c)", "relative_intensity": 6, "raman_active": true, "kinetic_energy": "Sn 59%, Pd 33%"}, {"frequency_cm-1": 282, "symmetry": "E (⊥ c)", "relative_intensity": 22, "raman_active": true, "kinetic_energy": "O 74%, Cr 16%"}, {"frequency_cm-1": 315, "symmetry": "B1", "relative_intensity": null, "raman_active": true, "kinetic_energy": "O 100%"}, {"frequency_cm-1": 320, "symmetry": "E (⊥ c)", "relative_intensity": 8, "raman_active": true, "kinetic_energy": "O 70%, Cr 21%"}, {"frequency_cm-1": 321, "symmetry": "B2", "relative_intensity": null, "raman_active": true, "kinetic_energy": "Cr 65%, O 28%"}, {"frequency_cm-1": 332, "symmetry": "E (⊥ c)", "relative_intensity": 6, "raman_active": true, "kinetic_energy": "Cr 45%, Pd 31%"}, {"frequency_cm-1": 360, "symmetry": "B1", "relative_intensity": null, "raman_active": true, "kinetic_energy": "O 100%"}, {"frequency_cm-1": 369, "symmetry": "A1 (∥ c)", "relative_intensity": 0, "raman_active": true, "kinetic_energy": "Cr 69%, Pd 23%"}, {"frequency_cm-1": 376, "symmetry": "A2", "relative_intensity": null, "raman_active": false, "kinetic_energy": "O 100%"}, {"frequency_cm-1": 412, "symmetry": "E (⊥ c)", "relative_intensity": 30, "raman_active": true, "kinetic_energy": "O 90%", "motion": "stretches Cr–O"}, {"frequency_cm-1": 487, "symmetry": "E (⊥ c)", "relative_intensity": 0, "raman_active": true, "kinetic_energy": "O 91%", "motion": "stretches Cr–O and Pd–O"}, {"frequency_cm-1": 533, "symmetry": "A1 (∥ c)", "relative_intensity": 100, "raman_active": true, "kinetic_energy": "O 73%", "motion": "stretches Cr–O and Pd–O"}, {"frequency_cm-1": 540, "symmetry": "B2", "relative_intensity": null, "raman_active": true, "kinetic_energy": "O 98%", "motion": "stretches Cr–O and Pd–O"}, {"frequency_cm-1": 542, "symmetry": "E (⊥ c)", "relative_intensity": 34, "raman_active": true, "kinetic_energy": "O 97%", "motion": "stretches Cr–O and Pd–O"}, {"frequency_cm-1": 556, "symmetry": "E (⊥ c)", "relative_intensity": 6, "raman_active": true, "kinetic_energy": "O 96%"}, {"frequency_cm-1": 570, "symmetry": "A1 (∥ c)", "relative_intensity": 0, "raman_active": true, "kinetic_energy": "O 99%", "motion": "stretches Pd–O and Cr–O"}, {"frequency_cm-1": 580, "symmetry": "A1 (∥ c)", "relative_intensity": 4, "raman_active": true, "kinetic_energy": "O 96%"}, {"frequency_cm-1": 593, "symmetry": "E (⊥ c)", "relative_intensity": 31, "raman_active": true, "kinetic_energy": "O 91%", "motion": "stretches Pd–O"}, {"frequency_cm-1": 604, "symmetry": "B2", "relative_intensity": null, "raman_active": true, "kinetic_energy": "O 81%", "motion": "stretches Cr–O and Pd–O"}, {"frequency_cm-1": 626, "symmetry": "B2", "relative_intensity": null, "raman_active": true, "kinetic_energy": "O 86%"}, {"frequency_cm-1": 636, "symmetry": "A1 (∥ c)", "relative_intensity": 5, "raman_active": true, "kinetic_energy": "O 98%"}, {"frequency_cm-1": 653, "symmetry": "E (⊥ c)", "relative_intensity": 77, "raman_active": true, "kinetic_energy": "O 90%", "motion": "stretches Pd–O"}, {"frequency_cm-1": 661, "symmetry": "B2", "relative_intensity": null, "raman_active": true, "kinetic_energy": "O 93%", "motion": "stretches Cr–O"}, {"frequency_cm-1": 721, "symmetry": "B2", "relative_intensity": null, "raman_active": true, "kinetic_energy": "O 94%", "motion": "stretches Pd–O"}, {"frequency_cm-1": 734, "symmetry": "A1 (∥ c)", "relative_intensity": 0, "raman_active": true, "kinetic_energy": "O 98%", "motion": "stretches Pd–O"}, {"frequency_cm-1": 746, "symmetry": "A1 (∥ c)", "relative_intensity": 0, "raman_active": true, "kinetic_energy": "O 100%"}, {"frequency_cm-1": 759, "symmetry": "B2", "relative_intensity": null, "raman_active": true, "kinetic_energy": "O 98%"}]}, "ground_state": {"method": "r²SCAN", "program": "dft", "energy_above_hull_meV_per_atom": 69, "magnetic_order": "antiferromagnetic"}, "notes_on_the_results": {"notes": ["HSE06 gave no electronic permittivity. The response to a field didn't converge with the k-points of our usual mesh, and no finer one was run. So PBEsol stood in for HSE06, with a U of 2.8 eV on Cr. In our tests PBEsol+U's value was 8 to 34% above HSE06's in seven magnets, and 81% in one with a narrow gap, so it doesn't compare well with another crystal's in HSE06.", "The Born charges, as means over directions and each element's atoms, are 3.33 for Pd, 5.34 for Cr, 4.97 for Sn and −2.27 for O. A line's dipole needn't follow from the mean Born charges, since their principal values run from 2.32 to 3.94 for Pd, from 3.41 to 7.31 for Cr and from −4.21 to −0.95 for O.", "The remaining notes are on the crystal's structure and ground state.", "Without a U, the gap in r²SCAN of a compound with moments on an open d shell can be several times too narrow."]}, "run_times": {"this_property": ["r²SCAN finite-difference Γ-point phonons with their ground state (36 atoms, 100 k-points, spin-polarised): 19 min on 16 vCPUs (AMD EPYC).", "r²SCAN single point with Berry-phase polarisation, 22 runs (36 atoms, 6×6×6 k-mesh, spin-polarised): 34 s to 3.3 min each on 16 vCPUs (AMD EPYC), summing to 51 min.", "HSE06 single point (36 atoms, 32 k-points, spin-polarised): 93 s on 16 vCPUs (AMD EPYC).", "HSE06 DFPT permittivity and Born charges with their ground state (36 atoms, 32 k-points, spin-polarised): 70 min on 32 vCPUs (AMD EPYC).", "PBEsol+U single point, 5 runs (36 atoms, 32 k-points, spin-polarised): 24 to 46 s each on 4 vCPUs (AMD EPYC), summing to 3.0 min.", "PBEsol+U single point (36 atoms, 100 k-points, spin-polarised): 17 s on 16 vCPUs (AMD EPYC).", "PBEsol+U search for the lowest filling of the orbitals (36 atoms, 9 k-points, spin-polarised, light settings): 97 s on 4 vCPUs (AMD EPYC).", "PBEsol+U single point with band energies, 2 runs (36 atoms, 100 k-points, spin-polarised): 40 s (bands at 22 k-points) and 43 s (bands at 39 k-points) on 16 vCPUs (AMD EPYC).", "PBEsol+U DFPT permittivity and Born charges with their ground state (36 atoms, 100 k-points, further k-points of its own for the field's response, spin-polarised): 2.3 min on 16 vCPUs (AMD EPYC).", "Together these used 58 vCPU-hours."]}}